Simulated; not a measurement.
{"formula": "TlUOBr4", "space_group": "C2/m", "property": "altermagnetism and spin splitting", "method": {"name": "r²SCAN+rVV10", "program": "dft", "known_error": "Its classing of a given order agreed with a second analysis for all 137 antiferromagnets in our tests, so it is as sure as the calculated order and structure."}, "notes": ["The values leave out spin–orbit coupling.", "The remaining notes are on the crystal's structure and ground state.", "A partly filled 5f shell has several states in r²SCAN, and a calculation can end in one that is up to 0.1 eV per atom above the lowest, with another gap and another ranking of the magnetic orders.", "The moments on uranium are the spins alone, without the orbital moment, which opposes the spin and is usually as large or larger. The real moments on uranium, and their order, may be quite different, or they may vanish.", "r²SCAN puts the filled 5f levels of uranium too high and the empty ones too low, so the real gap may be much wider than r²SCAN's, as it was by 1.5 to 2 eV in our tests of three dioxides.", "With spin–orbit coupling a gap in r²SCAN+rVV10 is usually too narrow, so it needn't be nearer the real one than the gap without.", "r²SCAN+rVV10 can choose the wrong magnetic order, or give one to a crystal that really has none."], "structure": {"cell": {"a": 13.406, "b": 4.106, "c": 7.941, "beta": 107.49}, "sites": [["Tl", "2a", 0, 0, 0], ["U", "2d", 0, 0.5, 0.5], ["O", "2c", 0, 0, 0.5], ["Br", "4i", 0.3514, 0, 0.1764], ["Br", "4i", 0.3539, 0, 0.6767]], "relaxed_in": "r²SCAN+rVV10", "starting_structure": "a calculated one, made by putting other elements into a structure from the Materials Project or the Crystallography Open Database and relaxing it with the learned potential PET-OMat"}, "values": {"is_altermagnet": false, "largest_spin_moment_within_a_sphere_μB": 0.94}, "ground_state": {"method": "r²SCAN+rVV10", "program": "dft", "energy_above_hull_meV_per_atom": 0, "magnetic_order": "antiferromagnetic"}, "notes_on_the_results": {"notes": ["In the calculated order, spins are opposed in all of the U–U pairs at 4.11 Å. The real crystal's pattern can be another.", "It isn't an altermagnet, since a translation takes one spin's atoms to the other's, which makes the two spins' bands the same at every k-point. None of the orders that were searched is one."]}}